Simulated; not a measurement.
{"formula": "K2RuW3O12", "space_group": "R-3m", "property": "electric field gradients and quadrupole couplings", "method": {"name": "r²SCAN", "program": "dft", "known_error": "In our tests on 74 crystals, none a known magnet or with a U, 83 quadrupole couplings lay typically 10% from the measured ones, but small ones can be far off, and in four salts with nearly degenerate d orbitals Fe's Mössbauer splittings were mostly 1.6 to 3 times too large."}, "notes": ["The gradients are for atoms at rest. Vzz is the tensor's principal value of largest size. A coupling is the size of eQVzz/h, for the isotope's tabulated quadrupole moment Q (Stone, IAEA, INDC(NDS)-0833, 2021). A site's number counts its element's sites in the structure's order.", "Spin–orbit coupling is left out, which can move the gradients at and beside W. In our tests it moved some heavy elements' by next to nothing, and Bi's in Bi₂Se₃ by over half.", "We haven't compared a gradient at W with measurement, so the known error doesn't cover it.", "The remaining notes are on the crystal's structure and ground state.", "The magnetic orders were compared without spin–orbit coupling, which is strong on Ru, and can change which is lowest.", "r²SCAN can choose the wrong magnetic order, or give one to a crystal that really has none."], "caution": "The crystal's structure or ground state is in some doubt; see the notes after the results.", "structure": {"cell": {"a": 7.274, "c": 17.646}, "sites": [["K", "6c", 0, 0, 0.3512], ["Ru", "3a", 0, 0, 0], ["W", "9d", 0.5, 0, 0.5], ["O", "18h", 0.1226, 0.8774, 0.1892], ["O", "18h", 0.1262, 0.8738, 0.9353]], "relaxed_in": "r²SCAN", "starting_structure": "a calculated one from the Alexandria database"}, "values": {"sites": {"K": {"Vzz_1e21_V_per_m2": -0.137, "asymmetry": 0.28, "Vzz_axis": "towards a neighbouring O", "isotope": "39K", "quadrupole_coupling_size_MHz": 0.199, "highest_NQR_line_MHz": 0.101}, "Ru": {"Vzz_1e21_V_per_m2": 18.9, "asymmetry": 0.1, "isotope": "101Ru", "quadrupole_coupling_size_MHz": 210, "highest_NQR_line_MHz": 63.0}, "W": {"Vzz_1e21_V_per_m2": -29.8, "asymmetry": 0.2}, "O1": {"Vzz_1e21_V_per_m2": -3.69, "asymmetry": 0.66, "isotope": "17O", "quadrupole_coupling_size_MHz": 2.28, "highest_NQR_line_MHz": 0.639}, "O2": {"Vzz_1e21_V_per_m2": 5.43, "asymmetry": 0.17, "isotope": "17O", "quadrupole_coupling_size_MHz": 3.36, "highest_NQR_line_MHz": 1.0}}}, "ground_state": {"method": "r²SCAN", "program": "dft", "energy_above_hull_meV_per_atom": 68, "magnetic_order": "antiferromagnetic", "kind_of_order_is_decided_in_this_method": false}, "notes_on_the_results": {"notes": ["The gradients are those of the magnetic state, whose order, uneven filling of the orbitals or slight distortion can give a site a gradient or an asymmetry that the structure's symmetry forbids. Where it makes a site's atoms differ, the largest is given. Vzz runs from −29.8 to −21.5 at W and from −3.69 to +2.90 at O1. An NQR line leaves out the hyperfine field of that order, which would split it.", "The remaining notes are on the crystal's structure and ground state.", "The magnetic order is undecided, since the lowest states are too close to rank with confidence.", "A distortion to a lower symmetry shifts atoms by up to 0.05 Å, which is averaged out in the structure that is given.", "Without a U, the gap in r²SCAN of a compound with moments on an open d shell can be several times too narrow."]}, "run_times": {"this_property": ["r²SCAN single point with electric field gradients (36 atoms, 75 k-points, spin-polarised): 47 s on 16 vCPUs (Intel Xeon)."]}}